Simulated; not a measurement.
{"fragment": "SiC(CH3)(NCH3)2", "formula": "SiC4H9N2", "face": "NiSi(010)", "about": "Part of a network of reactions for the thermal atomic layer deposition of NiSi on itself. The slab was cut from the crystal at rev-vdW-DF2's lattice (a = 5.156, b = 3.364, c = 5.600 Å), and is 6.7 Å thick, with its lowest 40% of atoms held and Ni and Si outermost. In rev-vdW-DF2 its surface energy is 16% above that of the lowest face that was tried, (111), at chemical potentials midway between those of the film's equilibria with its two neighbouring solids. In rev-vdW-DF2's tests of this slab with Cl, CO and an adatom, a finer k-mesh than the energies' moved an energy of adsorption by up to 0.01 eV (0.9%), a wider cell (where the site was the same) by 0.05 eV (3.9%), and more held layers by 0.03 eV (2.3%), where the percentages are of those energies' mean size. Large adsorbates in the wide cell also shift the top atoms sideways, by up to 0.5 Å, which those tests don't cover. ", "method": "Plane-wave PAW DFT. rev-vdW-DF2 made the structures and vibrations, from starts that learned potentials proposed, and r²SCAN+rVV10, optB88-vdW and RPBE are single points on those structures. optB88-vdW is close kin to rev-vdW-DF2, so their agreement shows little, and RPBE has no dispersion, so it binds large fragments too weakly. A star marks what is adsorbed. Each fragment is alone in its cell on a clean face, where a film that grows is crowded and rough. Energies are electronic, with no zero-point energy unless they say so. The slab is Ni40Si40, with its lowest 32 atoms held, in a cell of 1.16 nm² by 25 Å, with a dipole correction. Its k-mesh is 2×2 shifted for structures and 3×3 shifted for energies, which are extrapolated from a Gaussian smearing of 0.2 eV. Each energy had a search for lower electronic states. rev-vdW-DF2's also tested for a magnet, and the other methods have spin only where it found one. Free molecules and solids were relaxed in rev-vdW-DF2 too, in cells and meshes of their own, and each method has one cutoff for them and the slab. Atoms count as bonded within 1.22 times the sum of their covalent radii plus 0.1 Å, and hollows of different stacking aren't told apart. Wavenumbers are with the slab held still, so by the reduced mass the stretch of a bond to one of its atoms is too low, by up to about half where that atom is much the lighter.", "search": "The learned potential PET-MAD relaxed 112 starts, which were made by docking it at random sites. It then tried 96 changes to the lowest. Another learned potential relaxed 144 more starts. DFT relaxed 5 of the proposed structures.", "known_errors": ["Against 9 binding energies of H, O and small molecules on Ru, Rh and Ir, derived from measurements, the mean absolute error was 0.33 eV (29% of the mean size) in rev-vdW-DF2, 0.49 (43%) in r²SCAN+rVV10, 0.33 (29%) in optB88-vdW and 0.29 (25%) in RPBE. In rev-vdW-DF2, all of them were too strong. RPBE's error is mostly that of NH₃ and two alkanes, which it binds too weakly or not at all. In rev-vdW-DF2, 7 differences between them of over 0.2 eV (0.61 on average) were 25% off, and 100% had the right sign. So rev-vdW-DF2 missed our pass mark (0.2 eV and 25%, with differences under 50% off and 85% right in sign). Trends between faces are barely tested. No measured case had a halogen, a precursor or a large ligand, or was on Mo or a compound.", "A random 75 early fragments were searched again, about three times as hard and from another seed. In rev-vdW-DF2 that found a state over 0.1 eV lower (3% of a mean formation energy) in 6 of them, by at most 0.8 eV. The larger ones among them had had about 50 to 65 starts on PET-MAD, where later ones have 112."], "first_starts_that_became_something_else_on_PET-MAD": {"SiN(C(CH3)(NCH3))(CH3)*": 49, "Me-amd* + Si*": 21, "cyclo[C(CH3)(NCH3)N(CH3)Si]*": 14, "[CH3][N]1[Si]2[N]([CH3])[C]12[CH3]*": 12, "others": 2}, "formation_energy_eV": {"reaction": "4 CH4(g) + 2 NH3(g) + SiH4(g) → SiC(CH3)(NCH3)2* + 8.5 H2(g)", "rev-vdW-DF2": 2.77, "r²SCAN+rVV10": 3.08, "optB88-vdW": 2.81, "RPBE": 5.23, "range": "2.46 eV, 71% of their mean size (0.31 eV without RPBE)", "signs": "agree"}, "in_rev-vdW-DF2": {"bonded": "N to 1 Ni and 1 Si; Si to 3 Ni and 2 Si; N to 1 Si", "bonds_to_the_slab_Å": {"N5–Si(s)": [1.84], "N5–Ni(s)": [2.12], "Si11–Ni(s)": [2.24, 2.46, 2.61], "Si11–Si(s)": [2.35, 2.46], "N12–Si(s)": [1.75]}, "own_bonds_Å": {"C1–N5": 1.48, "N5–C6": 1.52, "C6–C7": 1.53, "C6–Si11": 1.99, "C6–N12": 1.44, "N12–C13": 1.46}, "bader_charge_e": -1.07, "bader_charges_e": {"C1": 0.3, "N5": -1.28, "C6": 0.05, "C7": 0.01, "Si11": 0.82, "N12": -1.41, "C13": 0.33}, "work_function_eV": {"clean": 5.01, "with_it": 4.06}, "d_band_centre_of_the_bonded_atoms_when_clean_eV": -1.94, "largest_move_of_a_slab_atom_Å": 1.15, "poses_and_their_eV_above_it_on_the_structures_mesh": [["N to 1 Ni and 1 Si; Si to 3 Ni and 2 Si; N to 1 Si", 0.0], ["N to 1 Si (×2); Si to 3 Ni and 4 Si", 0.09], ["N to 1 Si (×2); Si to 3 Ni and 4 Si", 0.11]], "structure_Å": "C1 0.00 0.00 2.72; H2 0.49 -0.90 2.32; H3 0.76 0.61 3.23; H4 -0.76 -0.32 3.45; N5 -0.61 0.74 1.59; C6 -1.37 2.01 1.93; C7 -1.05 2.53 3.33; H8 -1.31 1.82 4.13; H9 -1.62 3.46 3.50; H10 0.02 2.77 3.43; Si11 -0.70 3.41 0.68; N12 -2.79 1.83 1.72; C13 -3.53 1.01 2.66; H14 -4.59 1.02 2.39; H15 -3.19 -0.05 2.65; H16 -3.44 1.40 3.69; Si(s) -0.93 -0.23 0.06; Ni(s) 0.75 1.32 0.08; Si(s) -0.10 2.77 -1.61; Ni(s) -2.28 3.73 -1.19; Si(s) -1.69 5.53 0.50; Ni(s) 1.37 3.76 -0.08; Si(s) -3.39 2.14 0.11"}, "notes_on_the_results": {"doubts": ["It moves an atom of the slab by 1.15 Å, so it doesn't simply lie on the face as that was cut."]}, "run_times": ["a search for a fragment's poses with the learned potential PET-MAD (96 atoms): 866 s on 16 vCPUs (Intel Xeon).", "relaxations with a learned potential, and not DFT (96 atoms): 45 s on one shared H100.", "rev-vdW-DF2 relaxation of a slab, 6 runs (80 to 96 atoms): 40 to 816 s each on 16 vCPUs (AMD EPYC, Intel Xeon).", "rev-vdW-DF2 single point on a slab, with a search for lower electronic states, 4 runs (80 to 96 atoms): 38 to 545 s each on 16 vCPUs (AMD EPYC, Intel Xeon).", "r²SCAN+rVV10 single point on a slab, with a search for lower electronic states, 2 runs (80 to 96 atoms): 137 to 477 s each on 16 vCPUs (AMD EPYC, Intel Xeon).", "optB88-vdW single point on a slab, with a search for lower electronic states, 2 runs (80 to 96 atoms): 35 to 48 s each on 16 vCPUs (AMD EPYC).", "RPBE single point on a slab, with a search for lower electronic states, 2 runs (80 to 96 atoms): 28 to 81 s each on 16 vCPUs (AMD EPYC).", "rev-vdW-DF2 force constants of an adsorbate by finite differences in the DFT code, 3 runs (96 atoms): 540 to 840 s each on 16 vCPUs (AMD EPYC, Intel Xeon)."]}